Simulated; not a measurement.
{"formula": "C13H14O2", "space_group": "P2_1", "property": "spin–orbit splittings at the band edges", "method": {"name": "r²SCAN with spin–orbit coupling", "program": "dft", "known_error": "In our tests on 11 semiconductors with no atom heavier than tellurium, r²SCAN's split-off energies were typically 5% under the measured ones (in Carrier and Wei, arXiv:cond-mat/0403409), while its gaps are usually too narrow, and its spin splittings have had only one test against measurement (Sakano et al., arXiv:1205.3005)."}, "notes": ["The bands, and so the gap, were made self-consistent with spin–orbit coupling, with no atom moved.", "Coordinates of k are in the reciprocal axes of the conventional cell.", "The remaining notes are on the crystal's structure and ground state.", "In a crystal of molecules, the gap in r²SCAN+rVV10 was typically 35 to 45% narrower than by G₀W₀ in our tests."], "caution": "The crystal's structure or ground state is in some doubt; see the notes after the results.", "values": {"r²SCAN_gap_without_the_coupling_eV": 3.02, "r²SCAN_gap_with_the_coupling_eV": 3.02, "valence_top_at": "zone-boundary point k = (0, 0, 0.5)", "conduction_bottom_at": "zone-boundary point k = (0, 0, 0.5)", "valence_spin_splitting_meV": 0, "valence_spin_splitting_coefficient_α_eV_Å": "under 0.05", "conduction_spin_splitting_meV": 0, "conduction_spin_splitting_coefficient_α_eV_Å": "under 0.05"}, "structure": {"cell": {"a": 6.063, "b": 11.399, "c": 7.555, "beta": 106.97}, "sites": [["C", "2a", 0.035, 0, 0.3541], ["C", "2a", 0.1105, 0.3487, 0.4687], ["C", "2a", 0.1231, 0.7049, 0.1341], ["C", "2a", 0.1529, 0.4159, 0.6387], ["C", "2a", 0.1685, 0.6489, 0.3053], ["C", "2a", 0.2758, 0.7862, 0.1016], ["C", "2a", 0.3512, 0.4002, 0.7811], ["C", "2a", 0.3708, 0.6732, 0.4426], ["C", "2a", 0.3905, 0.0477, 0.0007], ["C", "2a", 0.391, 0.4721, 0.9559], ["C", "2a", 0.3781, 0.3977, 0.1218], ["C", "2a", 0.4813, 0.8147, 0.2393], ["C", "2a", 0.4753, 0.2541, 0.5922], ["H", "2a", -0.0328, 0.685, 0.0249], ["H", "2a", 0.0245, 0.5911, 0.6609], ["H", "2a", 0.1001, 0.9804, 0.2369], ["H", "2a", 0.0476, 0.5852, 0.3294], ["H", "2a", 0.1783, 0.9929, 0.4803], ["H", "2a", 0.2349, 0.8261, 0.9664], ["H", "2a", 0.2317, -0.0031, 0.9564], ["H", "2a", 0.2061, 0.3606, 0.0982], ["H", "2a", 0.2487, 0.5343, 0.9307], ["H", "2a", 0.3916, 0.1079, 0.8884], ["H", "2a", 0.3866, 0.1008, 0.1203], ["H", "2a", 0.4134, 0.6304, 0.5764], ["H", "2a", 0.4125, 0.4538, 0.2441], ["H", "2a", 0.4965, 0.8267, 0.8461], ["O", "2a", 0.0603, 0.8553, 0.6643], ["O", "2a", 0.2771, 0.271, 0.4533]], "relaxed_in": "r²SCAN+rVV10", "starting_structure": "a measured one from the Crystallography Open Database"}, "ground_state": {"method": "r²SCAN+rVV10", "program": "dft", "energy_above_hull_meV_per_atom": 146, "magnetic_order": "none"}, "notes_on_the_results": {"notes": ["Without the coupling, neither edge is a threefold level that lies clear of the other bands, so no split-off energy is given.", "Spins at the valence edge: the band's two branches lie within 1 meV of each other. Near the zone-boundary point k = (0, 0, 0.5) they have no splitting that is linear in k, or one with a coefficient under 0.05 eV Å.", "Spins at the conduction edge: the band's two branches lie within 1 meV of each other. Near the zone-boundary point k = (0, 0, 0.5) they have no splitting that is linear in k, or one with a coefficient under 0.05 eV Å.", "The remaining notes are on the crystal's structure and ground state.", "Its volume ends 9% smaller and its cell's a ends 6% shorter than in the measured structure from which it began. The calculation leaves out thermal and zero-point expansion."]}, "run_times": {"this_property": ["r²SCAN single point, 2 runs (58 atoms): 7 s (24 k-points) and 18 s (90 k-points) on 16 vCPUs (AMD EPYC).", "r²SCAN single point with band energies, 2 runs (58 atoms, 24 k-points): 14 s (bands at 32 k-points) and 23 s (bands at 73 k-points) on 16 vCPUs (AMD EPYC).", "r²SCAN+SOC single point with band energies (58 atoms, 24 k-points, with a search for the band edges over many further k-points): 1.7 min on 16 vCPUs (AMD EPYC).", "Together these used 44 vCPU-minutes."]}}